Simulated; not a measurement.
{"formula": "Cu2TeSe3", "space_group": "Cc", "property": "band gap under pressure", "method": {"name": "r²SCAN, from cells of slightly less and more volume with the shape and atoms relaxed, at 0 K", "program": "dft", "known_error": "In our tests of r²SCAN on nine mostly stiff crystals without moments, the gap's dE/d ln V was on average 1.0 eV from the measured one and its dE/dP 7 meV per GPa, though a soft crystal's error per GPa can be many times that."}, "notes": ["The slopes leave out spin–orbit coupling, which can change them.", "The remaining notes are on the crystal's structure and ground state.", "r²SCAN puts Cu's and Ag's filled d levels too high, so such a compound's gap is typically 0.6 to 1.1 eV too narrow, and can close."], "caution": "Some of these results are doubtful; see the notes after them.", "values": {"gap_slope_with_pressure_meV_per_GPa": 5.3, "gap_slope_with_log_volume_eV": -0.22, "least_direct_gap_slope_with_log_volume_eV": -0.53, "hydrostatic_bulk_modulus_GPa": 42.1}, "structure": {"cell": {"a": 6.773, "b": 11.558, "c": 7.581, "beta": 109.39}, "sites": [["Cu", "4a", 0, 0.0588, 0], ["Cu", "4a", 0.0455, 0.2601, 0.5172], ["Te", "4a", 0.0082, 0.3677, 0.9713], ["Se", "4a", 0.3646, 0.0604, 0.0403], ["Se", "4a", 0.406, 0.3965, 0.1572], ["Se", "4a", 0.4131, 0.2849, 0.6814]], "relaxed_in": "r²SCAN", "starting_structure": "a calculated one from the Alexandria database"}, "ground_state": {"method": "r²SCAN", "program": "dft", "energy_above_hull_meV_per_atom": 57, "band_gap_eV": 0.52, "band_gap_with_spin_orbit_eV": 0.42, "magnetic_order": "none"}, "notes_on_the_results": {"notes": ["With 2% less and more volume (steps of 0.02 in ln V), and the shape and atoms relaxed, the pressure changes by +0.87 and −0.81 GPa, which is a bulk modulus of 42.1 GPa. Each 1% of volume changes a by 0.25%, b by 0.28% and c by 0.29%, and the angles too.", "The r²SCAN gap changes by +4 meV when squeezed and by −4 meV when stretched, so dE/d ln V is −0.22 eV and dE/dP is 5.3 meV per GPa.", "The least direct gap changes by +9 meV when squeezed and by −12 meV when stretched, so its dE/d ln V is −0.53 eV and its dE/dP is 12.6 meV per GPa.", "A slope of under 1 eV in the volume is within the method's error, so even its sign is unsure."]}, "run_times": {"this_property": ["r²SCAN relaxation in a fixed cell, 9 runs (12 atoms, 180 k-points): from 19 s (3 steps) to 2.2 min (6 steps) on 16 vCPUs, summing to 11 min.", "r²SCAN single point with band energies, 3 runs (12 atoms, 100 k-points, bands at 60 k-points): 22 to 28 s each on 16 vCPUs (Intel Xeon), summing to 73 s.", "Together these used 3.2 vCPU-hours."]}}